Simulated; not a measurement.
{"formula": "Cs3Tl3SrBr8", "space_group": "R-3m", "property": "orbital make-up of the electronic states", "method": {"name": "r²SCAN+rVV10, with Löwdin's projections of the states", "program": "our DFT code", "known_error": "In our tests on 61 crystals, our DFT code and VASP agreed within 0.05 eV on a centre and 1 point on a share nine times in ten, but another choice of orbitals often changes a share by 10 to 60% of itself, and typically moves a centre by 0.1 eV, or by 0.3 for an early metal's d and 0.7 for a metal's p."}, "notes": ["Our DFT code projects the states on free atoms' orbitals, made orthogonal by Löwdin's method, and our own script averages over energy, so counts and shares are approximate.", "A shell's centre is the mean energy of the middle 80% of its filled states, over all its element's atoms, and its marks are the means around their 10% and 90% points. Its count includes its share of the bonds, so a formally empty shell has one too.", "Energies are from the valence-band top, and states are counted down to −17 eV. A shell may have gaps between its marks, so its centre is a mean and needn't be a level. Weight in a distant band can pull a mark far out, and the centre too.", "The shares of the highest filled and the lowest empty state are means over any states that are degenerate with them. Those within 0.3 eV can differ, since a flatter band nearby can outweigh that state.", "The rest of the states lies in shells that aren't named, such as most elements' outer s, or in no orbital, as between the atoms. Most metals' empty p shells aren't projected on, so their neighbours' counts and shares take in part of that weight.", "The empty d shell of Sr is projected on for the shares, and not for the counts.", "The empty d shell of Cs isn't projected on, so the other atoms' shares take in part of that weight.", "The d shell of Sr is wide enough to take in part of the neighbours' states, so its weight in the filled states can be too high.", "These states are calculated without spin–orbit coupling, which would split Br 4p, Cs 5p and Tl 6p.", "The remaining notes are on the crystal's structure and ground state.", "Without spin–orbit coupling, the gap in r²SCAN+rVV10 of a halide of Tl or Pb is typically about 10% too narrow.", "With spin–orbit coupling a gap in r²SCAN+rVV10 is usually too narrow, so it needn't be nearer the real one than the gap without."], "values": {"filled_shells": {"Cs 5p": {"electrons_per_atom": 6.0, "centre_eV": -7.09, "lower_mark_eV": -7.2, "upper_mark_eV": -7.0}, "Tl 6s": {"electrons_per_atom": 2.0, "centre_eV": -3.23, "lower_mark_eV": -4.1, "upper_mark_eV": -0.2}, "Tl 6p": {"electrons_per_atom": 0.8, "centre_eV": null, "lower_mark_eV": null, "upper_mark_eV": -1.3}, "Br 4p": {"electrons_per_atom": 5.6, "centre_eV": -1.29, "lower_mark_eV": -2.2, "upper_mark_eV": -0.6}}, "shares_within_0.3_eV_of_the_valence_band_top_percent": {"Br 4p": 70, "Tl 6s": 26, "Sr 4d": 1, "the rest": 2}, "shares_within_0.3_eV_of_the_conduction_band_bottom_percent": {"Tl 6p": 66, "Br 4p": 4, "Sr 4d": 1, "the rest": 29}, "shares_of_the_highest_filled_state_percent": {"Br 4p": 73, "Tl 6s": 26, "the rest": 2}, "shares_of_the_lowest_empty_state_percent": {"Tl 6p": 65, "Br 4p": 2, "the rest": 32}}, "structure": {"cell": {"a": 9.469, "c": 25.001}, "sites": [["Cs", "9d", 0.5, 0, 0.5], ["Tl", "9e", 0.5, 0, 0], ["Sr", "3a", 0, 0, 0], ["Br", "6c", 0, 0, 0.2578], ["Br", "18h", 0.153, 0.847, 0.0695]], "relaxed_in": "r²SCAN+rVV10", "starting_structure": "a calculated one from the Alexandria database"}, "ground_state": {"method": "r²SCAN+rVV10", "program": "our DFT code", "energy_above_hull_meV_per_atom": 56, "magnetic_order": "none"}, "notes_on_the_results": {"notes": ["Part of Tl 6p lies far down, among the s bands, which pull its lower mark down to −13.5 eV, and can pull its centre too, which comes out at −3.45 eV, so neither is given as a value.", "The highest energy at which Cs 5p holds most of the states is −6.99 eV, and the next band begins 2.85 eV above that."]}, "run_times": {"this_property": ["Our DFT code, r²SCAN+rVV10 single point with density of states, 2 runs (15 atoms, 4×4×4 k-mesh, 7×7×7 k-mesh for the density of states): 48 s each on 16 vCPUs (Intel Xeon).", "Of these, the runs added for the analysis of the shells (methods run: r²SCAN+rVV10) used 13 vCPU-minutes.", "Of these, the runs added for the analysis of the band edges (methods run: r²SCAN+rVV10) used 13 vCPU-minutes.", "A calculation may also rest on runs that weren't added for it."]}}